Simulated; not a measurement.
{"formula": "Cu3TaS4", "space_group": "P-43m", "property": "point defect", "of": {"defect": "Ta on Cu's site"}, "method": {"name": "r²SCAN supercell at one k-point, searched from several starting structures in PBEsol, corrected for its size, and set against HSE06's band edges", "program": "VASP 6.6.1, with our DFT code for the band edges and the permittivity, our DFT code for the search for higher spins, and pydefect 0.10.1 for the correction"}, "notes": ["Where Ta has a partly filled d or f shell, its levels are less sure, since r²SCAN misplaces such a shell.", "The remaining notes are on the crystal's structure and ground state.", "r²SCAN puts Cu's and Ag's filled d levels too high, so such a compound's gap is typically 0.6 to 1.1 eV too narrow, and can close."], "caution": "Some of these results are doubtful; see the notes after them.", "values": {"host_band_gap_eV": 2.92, "stable_charges": null, "transition_levels": [{"charges": "+2/+1", "above_valence_band_eV": null, "below_conduction_band_eV": null}, {"charges": "+1/0", "above_valence_band_eV": 1.41, "below_conduction_band_eV": 1.51}, {"charges": "0/-1", "above_valence_band_eV": 2.5, "below_conduction_band_eV": 0.42}], "formation_energy_with_fermi_level_at_valence_band_top_eV": {"+2": null, "+1": 2.09, "0": 3.5, "-1": 6.0, "-2": 9.38}, "formation_energy_with_fermi_level_in_mid_gap_eV": 3.5, "growth_for_these_energies": {"favours_the_defect": "most", "chemical_potentials_from_elements_at_0_K_eV": {"Ta": -1.9, "Cu": 0.0}, "in_equilibrium_with": ["elemental Cu", "solid Cu₂Ta₃S₆ from the Materials Project"]}, "opposite_growth": {"chemical_potentials_from_elements_at_0_K_eV": {"Ta": -3.69, "Cu": -0.2}, "in_equilibrium_with": ["solid CuS from the Materials Project"], "adds_to_formation_energy_eV": 1.6}, "unpaired_electrons": {"+2": 0, "+1": 1, "0": 0, "-1": 1}, "capture_of_a_carrier": {"charge_before": 1, "captures": "electron", "zero_phonon_line_eV": 1.51, "relaxation_energy_eV": 0.04, "mean_phonon_energy_meV": null, "huang_rhys_factor": null, "classical_barrier_to_nonradiative_capture_eV": null, "emission_peak_if_radiative_eV": 1.47, "emission_width_at_300_K_eV": 0.11}}, "structure": {"cell": {"a": 5.493}, "sites": [["Cu", "3c", 0, 0.5, 0.5], ["Ta", "1b", 0.5, 0.5, 0.5], ["S", "4e", 0.2576, 0.2576, 0.2576]], "relaxed_in": "r²SCAN", "starting_structure": "a calculated one from the Materials Project"}, "ground_state": {"method": "r²SCAN", "program": "our DFT code", "energy_above_hull_meV_per_atom": 0, "magnetic_order": "none"}, "notes_on_the_results": {"notes": ["Charges from +4 to −2 were calculated, in a supercell of 48 atoms whose images lie 9.5 Å apart. There, at one mean-value k-point, away from Γ, VASP relaxed 21 defect structures with PBEsol, and then, with r²SCAN, the best at each charge that the defect held. A relaxation stops, often at its first step in the second functional, once it is predicted to gain under 4 meV more in the first or 8 meV in the second, and that gain is counted. One that runs out of steps may have up to 50 meV left. The size correction (after Kumagai and Oba) uses a static permittivity of 6.1.", "Aligned by the mean electrostatic potential, HSE06's valence-band top lies 0.64 eV below r²SCAN's, and its conduction-band bottom 0.18 eV above r²SCAN's, whose gap is 2.10 eV with the supercell's settings. These values leave out spin–orbit coupling, which narrows the ground state's gap by 0.05 eV. Unless it is said below, a deep level stays put while those edges move, so its depth changes by that edge's shift.", "At a charge of +2, it has 4 S at 2.39 Å and 2 Ta at 2.84 Å, where Cu had 4 S at 2.36 Å and 2 Ta at 2.75 Å. At a charge of +1, with one unpaired electron and 76% of the atoms' spin on three Ta, it has 4 S at 2.40 Å and 2 Ta at 2.84 Å, where Cu had 4 S at 2.36 Å and 2 Ta at 2.75 Å. At a charge of 0, it has 4 S at 2.39 Å and 2 Ta at 2.85 Å, where Cu had 4 S at 2.36 Å and 2 Ta at 2.75 Å. At a charge of −1, with one unpaired electron and 53% of the atoms' spin on one Ta, it has 4 S at 2.39 Å and 2 Ta at 2.87 Å, where Cu had 4 S at 2.36 Å and 2 Ta at 2.75 Å.", "Where a closed shell's last filled and first empty orbitals lay close in energy and were at least partly localised, our DFT code relaxed it in r²SCAN both without spin and as a triplet. For the charge of 0, where they lay 0.61 eV apart, the triplet lies 0.20 eV higher than the closed shell. For the charge of −2, where they lay 0.23 eV apart, the triplet puts an electron into the conduction band, and so isn't counted as a state of the defect; its total energy is 0.10 eV higher than the closed shell's. With the true, wider gap the defect might hold such a triplet, so the spin at −2 is unsure in r²SCAN. No state with opposed spins and no net moment was sought.", "At a charge of +1 the defect can capture an electron from the conduction-band bottom, which frees 1.51 eV. The atoms then move, by 1.7 amu^½ Å in mass-weighted distance, and give 0.04 eV to phonons, so the emission peaks at 1.47 eV. They relax too little within the cell for the phonons' energy to be told from noise, but by a classical estimate the band is 0.11 eV wide at half its height at 300 K. As it came, that energy is 31 meV, for a Huang–Rhys factor of 1.3, which is only for information. The two states' parabolas cross 13.1 eV up, which is the classical barrier to capture without light. Any error in HSE06's gap passes into these energies. This isn't the light of a transition within Ta's own d or f shells, which wasn't calculated. With so little relaxation the barrier can't be told from noise either. In our tests in GaN, this method's emission peaks were 0.15 to 0.9 eV too low.", "This method gives each carrier all of its band edge's move from r²SCAN to HSE06, or none of it, though a carrier may really take a part. Carriers that several atoms near the defect share are given none, which may leave the calculated state too low at a charge of +3, +2 and +1. So the energy at a charge of +3 or +2 turns on that, and isn't settled. That leaves the list of stable charges and the level (+2/+1) unsettled.", "These numbers aren't settled, and are only for information. The charges that came out stable are +2, +1, 0 and −1. With the Fermi level at the valence-band top, the formation energy came out at 2.28 eV at a charge of +3 and 1.67 eV at +2. Counted from the valence-band top, the runs put the level (+2/+1) at 0.41 eV.", "Each charge's spin was chosen at a k-point that splits degenerate levels, and in PBEsol unless another came close there or a triplet was run as above, so a higher one may be the true one. Only the nearest neighbours are listed, so longer bonds may be left out. HSE06 often makes so wide a gap too narrow, by a few tenths of an eV or, in the widest, by over 2 eV, so levels may lie further from one edge or both than is given, and one just inside the true gap may be missed. The edges' error also passes into the formation energies of charged states, and of those with a shallow or localised carrier."], "on_the_method": {"known_error": "This sort of defect wasn't checked systematically, but donors' levels deeper than 0.1 eV were 0.4 eV from measured ones on average, and anion vacancies' 0.6 eV; formation energies were 0.5 eV off for Schottky and Frenkel pairs, nearly all in halides, and a like calculation of neutral oxygen vacancies was 0.8 eV off."}}, "run_times": {"this_property": ["Our DFT code, r²SCAN single point (8 atoms, 54 k-points): 5 s on 4 vCPUs (AMD EPYC 9R45).", "Our DFT code, HSE06 single point with band energies (8 atoms, 54 k-points, bands at 4 k-points): 18 s on 16 vCPUs (AMD EPYC).", "Our DFT code, r²SCAN single point with band energies (8 atoms, 108 k-points, bands at 4 k-points): 3 s on 4 vCPUs (AMD EPYC).", "Our DFT code, r²SCAN DFPT Γ-point phonons, permittivity and Born charges with their ground state (8 atoms, 5×5×5 k-mesh, further k-points of its own for the field's response): 19 s on 16 vCPUs (AMD EPYC).", "pydefect, finite-size charge corrections, 23 runs: 1 to 3 s each on 4 vCPUs, summing to 47 s.", "Our DFT code, r²SCAN relaxation of a supercell's atoms, to compare its spins, 4 runs (48 atoms, 1 k-point): from 42 s (2 steps) to 3.4 min (spin-polarised, 3 steps) on 4 vCPUs (Intel Xeon), summing to 6.6 min.", "Its runs, timed or not, include those on the perfect crystal, and any on an element, but not those behind its hull of competing phases."]}}